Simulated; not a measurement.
{"formula": "Ga2O3", "space_group": "C2/m", "property": "shifts of the vibrations at Γ with pressure", "method": {"name": "harmonic modes at Γ, from force constants by perturbation theory in r²SCAN, in cells with 2% less and more volume, with the shape and atoms relaxed", "program": "The DFT code, with our own scripts for the modes and their slopes", "known_error": "In our tests on 14 insulators without moments, half of 62 measured slopes, all under 10 cm⁻¹ per GPa, were met within 0.4, and nine in ten within 1.1."}, "notes": ["A Grüneisen parameter is −d ln ν/d ln V, and a slope is that times the frequency over the bulk modulus, both at zero pressure and 0 K.", "In our tests, two codes' Grüneisen parameters differed by up to 0.15 for lines above 170 cm⁻¹, and mostly by up to 0.4 for those from 90 to 150, and none under 90 was compared. For a line near 90 cm⁻¹ that pressure softens fast, they were −5.9 and −4.4.", "Polar modes are taken at their transverse frequencies.", "The cell's angles change too, so the axes' changes needn't add up to the volume's.", "The remaining notes are on the crystal's structure and ground state.", "The gap in r²SCAN is typically 20 to 30% too narrow, by our tests."], "values": {"highest_mode_slope_cm-1_per_GPa": 4.9, "highest_mode_gruneisen_parameter": 1.17, "least_gruneisen_parameter_of_modes_from_50_cm-1": -1.15, "modes": [{"frequency_cm-1": 111, "symmetry": "Ag", "allowed_in": "Raman", "gruneisen_parameter": 0.4, "slope_cm-1_per_GPa": 0.3, "kinetic_energy_and_motion": "Ga 90%"}, {"frequency_cm-1": 200, "symmetry": "Ag", "allowed_in": "Raman", "gruneisen_parameter": 0.63, "slope_cm-1_per_GPa": 0.7, "kinetic_energy_and_motion": "O 59%, Ga 41%"}, {"frequency_cm-1": 209, "symmetry": "Bu", "allowed_in": "infrared", "gruneisen_parameter": -1.15, "slope_cm-1_per_GPa": -1.3, "kinetic_energy_and_motion": "O 84%, Ga 16%"}, {"frequency_cm-1": 319, "symmetry": "Ag", "allowed_in": "Raman", "gruneisen_parameter": 1.33, "slope_cm-1_per_GPa": 2.3, "kinetic_energy_and_motion": "Ga 78%, O 22%"}, {"frequency_cm-1": 346, "symmetry": "Ag", "allowed_in": "Raman", "gruneisen_parameter": 1.97, "slope_cm-1_per_GPa": 3.8, "kinetic_energy_and_motion": "O 50%, Ga 50%"}, {"frequency_cm-1": 409, "symmetry": "Ag", "allowed_in": "Raman", "gruneisen_parameter": 0.49, "slope_cm-1_per_GPa": 1.1, "kinetic_energy_and_motion": "O 82%, Ga 18%"}, {"frequency_cm-1": 470, "symmetry": "Ag", "allowed_in": "Raman", "gruneisen_parameter": 1.28, "slope_cm-1_per_GPa": 3.3, "kinetic_energy_and_motion": "O 89%"}, {"frequency_cm-1": 623, "symmetry": "Ag", "allowed_in": "Raman", "gruneisen_parameter": 1.61, "slope_cm-1_per_GPa": 5.5, "kinetic_energy_and_motion": "O 88%; stretches Ga–O"}, {"frequency_cm-1": 654, "symmetry": "Ag", "allowed_in": "Raman", "gruneisen_parameter": 1.45, "slope_cm-1_per_GPa": 5.2, "kinetic_energy_and_motion": "O 92%; stretches Ga–O"}, {"frequency_cm-1": 761, "symmetry": "Ag", "allowed_in": "Raman", "gruneisen_parameter": 1.17, "slope_cm-1_per_GPa": 4.9, "kinetic_energy_and_motion": "O 98%; stretches Ga–O"}], "other_modes_as_cm-1_and_gruneisen_parameter": [[114, -0.8], [145, 2.1], [154, 0.1], [169, 0.7], [260, 0.51], [279, 0.84], [297, 2.26], [352, 1.7], [357, 1.01], [428, 1.63], [449, 0.99], [474, 1.26], [567, 2.01], [649, 0.97], [659, 0.94], [686, 1.3], [740, 1.19]], "bulk_modulus_GPa": 181, "percent_change_of_axes_for_1_percent_of_volume": {"a": 0.44, "b": 0.29, "c": 0.27}}, "measured": ["The measured highest Raman-active phonon that isn't an LO mode is 767 cm⁻¹, at room temperature, by Raman scattering, on a single crystal (Kranert et al., Scientific Reports, 2016).", "A measured frequency includes anharmonicity, which a harmonic one leaves out, and a mode that the measurement doesn't see can lie higher.", "Measured: bulk modulus 185 GPa (β, 298 K, Voigt average of measured single-crystal stiffnesses).", "Measured: bulk modulus 182.6 GPa (single crystal, resonant ultrasound spectroscopy)."], "structure": {"cell": {"a": 12.257, "b": 3.039, "c": 5.808, "beta": 103.8}, "sites": [["Ga", "4i", 0.0905, 0, 0.2948], ["Ga", "4i", 0.3413, 0, 0.1855], ["O", "4i", 0.1642, 0, 0.6091], ["O", "4i", 0.1733, 0, 0.0635], ["O", "4i", 0.4963, 0, 0.7562]], "relaxed_in": "r²SCAN", "starting_structure": "a measured one from the Crystallography Open Database"}, "ground_state": {"method": "r²SCAN", "program": "dft", "energy_above_hull_meV_per_atom": 0, "magnetic_order": "none"}, "notes_on_the_results": {"notes": ["A separate calculation of its harmonic spectrum, by frozen waves, found no imaginary mode at its own wavevectors."]}, "run_times": {"this_property": ["r²SCAN relaxation in a fixed cell, 9 runs (10 atoms, 405 k-points): from 7 s (2 steps) to 58 s (7 steps) on 16 vCPUs, summing to 3.2 min.", "r²SCAN DFPT Γ-point phonons with their ground state, 3 runs (10 atoms, 96 k-points): 2.0 to 4.2 min each on 16 vCPUs (AMD EPYC), summing to 9.9 min.", "Together these used 3.5 vCPU-hours."]}}